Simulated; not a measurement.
{"material": "amorphous AlN on Ga₂AsP", "family": "amorphous insulators on silicon, germanium and other cubic channels", "design": {"channel": "Ga2AsP", "host": "Al", "guest": null, "share": 0.2, "nitrogen": 1}, "what": "one periodic stack of amorphous AlN and Ga₂AsP(001), with two interfaces", "formula": "Al89Ga48As20N97P20", "method": "A stack is periodic, with two abrupt interfaces on Ga₂AsP(001), and has no native oxide, interlayer, hydrogen or fixed charge. Both of the channel's faces end in Ga. The insulator has just enough extra anions to take the electrons of the faces' cut bonds. The channel is an unstrained, ordered cell of eight atoms, and not a random alloy. The insulator was melted and quenched between the faces by the learned potential PET-MAD, with every mass set to 25 u, under restraints that keep the channel whole, its back bonds free of anions, the anions apart and the film unpolarised. Then r²SCAN relaxed it for up to about eight steps at one k-point, with the channel's inner planes held, and lined up the two sides by the potentials at their atoms. The insulator's edges are medians over 6 cells of the glass alone, which PET-MAD quenched and r²SCAN relaxed. They are from PBE0 with 1/ε∞ of exact exchange, in one snapshot of PET-MAD's zero-point and 300 K vibrations. The channel's edges are HSE06's at r²SCAN's lattice, with the valence edge raised as spin–orbit coupling raises r²SCAN's. The code is our DFT code, but for the channel's lattice and spin–orbit shift and the glass's ε∞, which are VASP's.", "check_against_measurements": {"summary": "This method failed its check, against internal photoemission from one group on 12 channels and photoemission from seven groups on silicon. Between channels, a change in the insulator's conduction edge over the channel's valence edge was 0.68 eV off (root mean square), where 0.5 was allowed and predicting no change gives 0.70. A change of insulator was 0.69 eV off for electrons, against 0.64, and 0.87 for holes, against 0.92. Without silica, both were about twice as far off as predicting no change. Against internal photoemission, the conduction edges of insulators other than silica lay 0.5 eV too low on silicon, on average, and 0.5 eV too high on germanium. Barriers for holes were 0.7 eV too high on average, and Al₂O₃'s and HfO₂'s on silicon 0.9 to 2.3 eV too high. Nine of the alloy channels weren't compared, SiGe among them. The channel's gap, which the barrier for electrons subtracts, is unchecked, as are the density, the permittivity and the bonds.", "properties": {}}, "caveats": ["The potential feels no long-range field, and it sets where the ions near the interface end up, and so the interface's dipole. Melting eight pairs again in r²SCAN moved their mean barriers by up to 0.7 eV, and the standard errors leave that out.", "A stack has a gap if r²SCAN gives it over 0.3 eV at its one k-point. The others are averaged in, and the mean is unsound if they are the majority.", "By our own rule, a cell is partly crystallised if its cations' strongest Bragg peak is over half a perfect crystal's. Glassy ones have 0.15 to 0.4 of it, and some lie between.", "The hybrid's gaps of these glasses can miss those of real films by about 2 eV either way. Silica's is 9.9 eV against a measured 8.9 (Afanas'ev and Stesmans, 2000)."], "this_stack": {"electron_barrier_ev": 0.425, "hole_barrier_ev": 1.398, "r2scan_gap_at_one_k_point_ev": 1.752}, "mean_of_all_stacks": {"electron_barrier_ev": 0.539, "hole_barrier_ev": 1.284, "percent_with_a_gap": 90.0}, "partly_crystallised": false, "strongest_bragg_peak_of_the_cations": 0.206, "mean_atom_of_the_channel_faces": {"bonds_to_insulator_anions": 1.625, "bonds_to_insulator_cations": 0.5, "bonds_along_the_face": 0.125, "share_with_under_four_bonds": 0.25}, "largest_force_left_ev_angstrom": 0.06, "quench_ps": 13.8, "structure_from_learned_potential": {"lattice_angstrom": [[11.115, 0.0, 0.0], [0.0, 11.115, 0.0], [0.0, 0.0, 34.048]], "sites_fractional": [["Ga", 0.048, 0.0077, 0.3973], ["Ga", 0.2708, 0.2624, 0.4062], ["Ga", 0.0179, 0.496, 0.4095], ["Ga", 0.2833, 0.7633, 0.4132], ["Ga", 0.5094, 0.9629, 0.4163], ["Ga", 0.7926, 0.2762, 0.4094], ["Ga", 0.547, 0.5157, 0.4123], ["Ga", 0.7493, 0.7766, 0.4136], ["P", 0.1291, 0.3685, 0.3672], ["As", 0.3887, 0.1138, 0.3736], ["P", 0.1558, 0.8681, 0.3653], ["As", 0.3784, 0.6078, 0.3707], ["P", 0.6374, 0.3703, 0.3712], ["As", 0.884, 0.1213, 0.3666], ["P", 0.6312, 0.8781, 0.3672], ["As", 0.8874, 0.6394, 0.3728], ["Ga", 0.0068, 0.2497, 0.3247], ["Ga", 0.2562, 0.0085, 0.3255], ["Ga", 0.012, 0.7539, 0.3268], ["Ga", 0.2463, 0.4995, 0.3256], ["Ga", 0.5069, 0.2495, 0.3286], ["Ga", 0.7474, 0.0026, 0.3254], ["Ga", 0.5044, 0.7475, 0.3276], ["Ga", 0.753, 0.5071, 0.3289], ["P", 0.125, 0.125, 0.2856], ["As", 0.375, 0.375, 0.2856], ["P", 0.125, 0.625, 0.2856], ["As", 0.375, 0.875, 0.2856], ["P", 0.625, 0.125, 0.2856], ["As", 0.875, 0.375, 0.2856], ["P", 0.625, 0.625, 0.2856], ["As", 0.875, 0.875, 0.2856], ["Ga", 0.0044, 0.0, 0.2448], ["Ga", 0.2456, 0.25, 0.2448], ["Ga", 0.0044, 0.5, 0.2448], ["Ga", 0.2456, 0.75, 0.2448], ["Ga", 0.5044, 0.0, 0.2448], ["Ga", 0.7456, 0.25, 0.2448], ["Ga", 0.5044, 0.5, 0.2448], ["Ga", 0.7456, 0.75, 0.2448], ["P", 0.125, 0.375, 0.204], ["As", 0.375, 0.125, 0.204], ["P", 0.125, 0.875, 0.204], ["As", 0.375, 0.625, 0.204], ["P", 0.625, 0.375, 0.204], ["As", 0.875, 0.125, 0.204], ["P", 0.625, 0.875, 0.204], ["As", 0.875, 0.625, 0.204], ["Ga", 0.0044, 0.25, 0.1632], ["Ga", 0.2456, 0.0, 0.1632], ["Ga", 0.0044, 0.75, 0.1632], ["Ga", 0.2456, 0.5, 0.1632], ["Ga", 0.5044, 0.25, 0.1632], ["Ga", 0.7456, 0.0, 0.1632], ["Ga", 0.5044, 0.75, 0.1632], ["Ga", 0.7456, 0.5, 0.1632], ["P", 0.125, 0.125, 0.1224], ["As", 0.375, 0.375, 0.1224], ["P", 0.125, 0.625, 0.1224], ["As", 0.375, 0.875, 0.1224], ["P", 0.625, 0.125, 0.1224], ["As", 0.875, 0.375, 0.1224], ["P", 0.625, 0.625, 0.1224], ["As", 0.875, 0.875, 0.1224], ["Ga", 0.9961, 0.0089, 0.0805], ["Ga", 0.2381, 0.2565, 0.0802], ["Ga", 0.9978, 0.5022, 0.0779], ["Ga", 0.2432, 0.7556, 0.0815], ["Ga", 0.5028, 0.0043, 0.0817], ["Ga", 0.7402, 0.2538, 0.0812], ["Ga", 0.4974, 0.5117, 0.0824], ["Ga", 0.7521, 0.7426, 0.0796], ["P", 0.1225, 0.3836, 0.037], ["As", 0.3769, 0.1356, 0.0392], ["P", 0.1232, 0.8854, 0.0423], ["As", 0.3728, 0.6334, 0.0391], ["P", 0.6145, 0.3857, 0.0411], ["As", 0.8748, 0.1498, 0.0369], ["P", 0.6341, 0.8835, 0.0418], ["As", 0.8692, 0.6198, 0.0308], ["Ga", 0.0142, 0.2671, 0.9876], ["Ga", 0.2227, 0.0401, 0.0016], ["Ga", 0.0413, 0.7376, 0.9988], ["Ga", 0.2439, 0.5098, 0.9927], ["Ga", 0.4491, 0.3143, 0.0054], ["Ga", 0.7587, 0.0058, 0.0016], ["Ga", 0.508, 0.7652, 0.004], ["Ga", 0.7331, 0.4683, 0.9895], ["N", 0.7521, 0.2745, 0.8037], ["Al", 0.744, 0.6918, 0.7841], ["N", 0.8841, 0.2688, 0.7106], ["Al", 0.4074, 0.093, 0.7989], ["Al", 0.629, 0.1653, 0.4759], ["N", 0.097, 0.1245, 0.9717], ["N", 0.6174, 0.2303, 0.5733], ["Al", 0.4794, 0.9428, 0.8515], ["Al", 0.0111, 0.9319, 0.5638], ["Al", 0.9675, 0.37, 0.5563], ["Al", 0.874, 0.0339, 0.4517], ["Al", 0.5654, 0.0783, 0.5636], ["Al", 0.368, 0.8549, 0.9361], ["Al", 0.3036, 0.5609, 0.5512], ["N", 0.627, 0.5726, 0.7996], ["Al", 0.3308, 0.9209, 0.7579], ["Al", 0.4068, 0.8751, 0.6745], ["N", 0.4294, 0.0034, 0.5808], ["Al", 0.1774, 0.9877, 0.6401], ["Al", 0.3298, 0.1085, 0.7143], ["Al", 0.2934, 0.5027, 0.4421], ["Al", 0.0252, 0.9636, 0.856], ["Al", 0.8953, 0.309, 0.4831], ["Al", 0.2862, 0.009, 0.5506], ["Al", 0.8865, 0.0257, 0.7863], ["Al", 0.0752, 0.9927, 0.7088], ["N", 0.7918, 0.7726, 0.5333], ["N", 0.2384, 0.5116, 0.5998], ["N", 0.3594, 0.9296, 0.8101], ["N", 0.7345, 0.0102, 0.8076], ["N", 0.8344, 0.7894, 0.6738], ["Al", 0.5313, 0.6672, 0.8384], ["N", 0.2803, 0.9078, 0.5052], ["N", 0.6763, 0.1072, 0.7238], ["N", 0.5942, 0.8216, 0.8561], ["N", 0.5269, 0.6009, 0.8894], ["Al", 0.6001, 0.7361, 0.9104], ["Al", 0.5221, 0.6877, 0.4639], ["N", 0.3537, 0.3945, 0.9711], ["N", 0.1586, 0.9925, 0.5851], ["Al", 0.0927, 0.1459, 0.5649], ["N", 0.7931, 0.197, 0.8787], ["N", 0.2324, 0.4748, 0.8962], ["N", 0.4569, 0.0481, 0.7486], ["Al", 0.1469, 0.1617, 0.7859], ["Al", 0.374, 0.5369, 0.877], ["N", 0.0903, 0.2963, 0.5862], ["Al", 0.7799, 0.3349, 0.7515], ["Al", 0.8506, 0.6231, 0.6909], ["N", 0.7031, 0.3974, 0.9428], ["Al", 0.968, 0.5769, 0.7555], ["Al", 0.6402, 0.0425, 0.6726], ["N", 0.4298, 0.8179, 0.4368], ["Al", 0.0348, 0.4127, 0.8011], ["Al", 0.772, 0.507, 0.6078], ["N", 0.0906, 0.5808, 0.7964], ["N", 0.3722, 0.2708, 0.715], ["Al", 0.8288, 0.6072, 0.5381], ["Al", 0.9076, 0.2294, 0.8375], ["Al", 0.3295, 0.3552, 0.9195], ["N", 0.1493, 0.3617, 0.674], ["Al", 0.683, 0.8872, 0.5019], ["Al", 0.808, 0.5553, 0.4497], ["Al", 0.9737, 0.7965, 0.6453], ["Al", 0.1308, 0.2431, 0.6386], ["Al", 0.1063, 0.1981, 0.9176], ["Al", 0.9055, 0.7899, 0.4942], ["N", 0.1763, 0.702, 0.4522], ["N", 0.7972, 0.0955, 0.655], ["Al", 0.2634, 0.0372, 0.9049], ["Al", 0.837, 0.1059, 0.7097], ["N", 0.6845, 0.5292, 0.555], ["N", 0.8059, 0.8806, 0.4581], ["N", 0.3778, 0.7983, 0.7251], ["Al", 0.8171, 0.0609, 0.9056], ["Al", 0.5839, 0.3036, 0.6236], ["N", 0.1185, 0.3194, 0.762], ["Al", 0.4316, 0.3824, 0.4905], ["N", 0.8391, 0.7167, 0.8295], ["N", 0.9886, 0.5229, 0.7036], ["N", 0.8753, 0.4073, 0.4366], ["N", 0.5122, 0.1139, 0.8425], ["Al", 0.823, 0.8365, 0.7256], ["Al", 0.201, 0.2998, 0.5019], ["Al", 0.0706, 0.4434, 0.8893], ["N", 0.43, 0.6527, 0.5707], ["N", 0.6268, 0.7897, 0.5965], ["N", 0.5535, 0.0163, 0.4697], ["N", 0.3533, 0.7736, 0.6351], ["Al", 0.8251, 0.346, 0.9077], ["Al", 0.8501, 0.8426, 0.9272], ["N", 0.0181, 0.3444, 0.8489], ["N", 0.0456, 0.3715, 0.5036], ["N", 0.4587, 0.3749, 0.8807], ["N", 0.7611, 0.465, 0.8709], ["N", 0.0583, 0.0996, 0.6565], ["N", 0.4742, 0.4394, 0.6452], ["N", 0.6716, 0.8336, 0.7547], ["N", 0.2678, 0.5916, 0.6789], ["N", 0.5505, 0.7811, 0.5076], ["Al", 0.0821, 0.9668, 0.9458], ["Al", 0.2938, 0.3392, 0.7605], ["N", 0.0048, 0.0967, 0.8144], ["Al", 0.5987, 0.498, 0.6801], ["Al", 0.8279, 0.6187, 0.8797], ["Al", 0.3712, 0.5832, 0.6274], ["N", 0.869, 0.9316, 0.8773], ["Al", 0.062, 0.5398, 0.4961], ["N", 0.2943, 0.3361, 0.4544], ["Al", 0.1746, 0.7701, 0.5042], ["Al", 0.4364, 0.8938, 0.4867], ["N", 0.3171, 0.3933, 0.5319], ["N", 0.3563, 0.5019, 0.7632], ["N", 0.3534, 0.9078, 0.8859], ["Al", 0.5405, 0.5056, 0.7574], ["Al", 0.7549, 0.4457, 0.8176], ["Al", 0.6833, 0.7619, 0.6485], ["N", 0.1088, 0.8678, 0.6725], ["N", 0.9987, 0.601, 0.8847], ["Al", 0.1177, 0.526, 0.668], ["N", 0.0388, 0.875, 0.5127], ["N", 0.8251, 0.3046, 0.5327], ["Al", 0.924, 0.0464, 0.6248], ["Al", 0.5524, 0.7777, 0.7225], ["N", 0.9287, 0.526, 0.5751], ["N", 0.2796, 0.2032, 0.9011], ["N", 0.0391, 0.0502, 0.4487], ["N", 0.7904, 0.1759, 0.4585], ["N", 0.1917, 0.1375, 0.5201], ["N", 0.9366, 0.0939, 0.5698], ["Al", 0.1353, 0.0045, 0.4903], ["N", 0.2525, 0.951, 0.9549], ["N", 0.7594, 0.7123, 0.9176], ["N", 0.1442, 0.628, 0.9708], ["N", 0.0936, 0.0426, 0.8971], ["Al", 0.7617, 0.8688, 0.5758], ["Al", 0.2048, 0.7362, 0.6578], ["Al", 0.0735, 0.6763, 0.9258], ["Al", 0.2747, 0.824, 0.8435], ["N", 0.0679, 0.6619, 0.6338], ["N", 0.9182, 0.9805, 0.7345], ["N", 0.741, 0.3608, 0.6289], ["N", 0.1092, 0.8255, 0.8422], ["Al", 0.6784, 0.1554, 0.8344], ["N", 0.9099, 0.6159, 0.4875], ["Al", 0.8151, 0.2642, 0.6607], ["Al", 0.6642, 0.3598, 0.5383], ["Al", 0.788, 0.156, 0.5564], ["N", 0.4444, 0.5353, 0.4619], ["N", 0.8539, 0.6849, 0.7438], ["Al", 0.6055, 0.4541, 0.8981], ["Al", 0.5463, 0.2291, 0.7139], ["N", 0.3021, 0.2448, 0.6223], ["N", 0.7878, 0.9833, 0.9504], ["N", 0.7207, 0.5911, 0.6542], ["N", 0.1432, 0.5696, 0.4474], ["Al", 0.2591, 0.5826, 0.7995], ["Al", 0.0335, 0.3558, 0.7149], ["Al", 0.588, 0.6734, 0.554], ["Al", 0.3313, 0.3519, 0.6674], ["N", 0.6641, 0.6321, 0.437], ["Al", 0.3891, 0.2403, 0.857], ["N", 0.8798, 0.4525, 0.7785], ["N", 0.3518, 0.6635, 0.8354], ["N", 0.9929, 0.3246, 0.93], ["Al", 0.6271, 0.9973, 0.7616], ["Al", 0.0876, 0.5891, 0.5862], ["N", 0.1538, 0.6292, 0.5335], ["N", 0.3065, 0.2242, 0.8049], ["N", 0.5328, 0.6132, 0.7145], ["N", 0.6251, 0.381, 0.7268], ["Al", 0.4536, 0.8127, 0.5945], ["Al", 0.3647, 0.6239, 0.7201], ["Al", 0.255, 0.3542, 0.5836], ["N", 0.5778, 0.3109, 0.4928], ["N", 0.5415, 0.171, 0.6563], ["Al", 0.4032, 0.1149, 0.6296], ["N", 0.5784, 0.8782, 0.6752], ["N", 0.5041, 0.7896, 0.9516], ["N", 0.3257, 0.0202, 0.6662], ["N", 0.7018, 0.0081, 0.5431], ["N", 0.9102, 0.8846, 0.6037], ["Al", 0.0155, 0.6913, 0.8358], ["N", 0.005, 0.818, 0.9474], ["N", 0.1981, 0.0426, 0.7438], ["Al", 0.7555, 0.8652, 0.8436]]}, "structure_after_r2scan": {"lattice_angstrom": [[11.115, 0.0, 0.0], [0.0, 11.115, 0.0], [0.0, 0.0, 34.048]], "sites_fractional": [["Ga", 0.0742, 0.0608, 0.4059], ["Ga", 0.228, 0.2209, 0.4086], ["Ga", 0.0039, 0.484, 0.4089], ["Ga", 0.2629, 0.7542, 0.4129], ["Ga", 0.4934, 0.9495, 0.416], ["Ga", 0.7787, 0.2644, 0.4071], ["Ga", 0.5286, 0.5045, 0.4093], ["Ga", 0.7357, 0.7596, 0.4137], ["P", 0.1271, 0.3691, 0.3665], ["As", 0.3896, 0.114, 0.3736], ["P", 0.1413, 0.8819, 0.3705], ["As", 0.3724, 0.6114, 0.3685], ["P", 0.6301, 0.3672, 0.3693], ["As", 0.8858, 0.12, 0.3672], ["P", 0.6266, 0.8723, 0.3678], ["As", 0.8823, 0.6352, 0.3729], ["Ga", 0.0051, 0.2489, 0.325], ["Ga", 0.2547, 0.0033, 0.3278], ["Ga", 0.0146, 0.7593, 0.3293], ["Ga", 0.2429, 0.4973, 0.3255], ["Ga", 0.5036, 0.2441, 0.3284], ["Ga", 0.7469, 0.0015, 0.3268], ["Ga", 0.5013, 0.7468, 0.3272], ["Ga", 0.7503, 0.5051, 0.329], ["P", 0.125, 0.125, 0.2856], ["As", 0.375, 0.375, 0.2856], ["P", 0.125, 0.625, 0.2856], ["As", 0.375, 0.875, 0.2856], ["P", 0.625, 0.125, 0.2856], ["As", 0.875, 0.375, 0.2856], ["P", 0.625, 0.625, 0.2856], ["As", 0.875, 0.875, 0.2856], ["Ga", 0.0044, 0.0, 0.2448], ["Ga", 0.2456, 0.25, 0.2448], ["Ga", 0.0044, 0.5, 0.2448], ["Ga", 0.2456, 0.75, 0.2448], ["Ga", 0.5044, 0.0, 0.2448], ["Ga", 0.7456, 0.25, 0.2448], ["Ga", 0.5044, 0.5, 0.2448], ["Ga", 0.7456, 0.75, 0.2448], ["P", 0.125, 0.375, 0.204], ["As", 0.375, 0.125, 0.204], ["P", 0.125, 0.875, 0.204], ["As", 0.375, 0.625, 0.204], ["P", 0.625, 0.375, 0.204], ["As", 0.875, 0.125, 0.204], ["P", 0.625, 0.875, 0.204], ["As", 0.875, 0.625, 0.204], ["Ga", 0.0044, 0.25, 0.1632], ["Ga", 0.2456, 0.0, 0.1632], ["Ga", 0.0044, 0.75, 0.1632], ["Ga", 0.2456, 0.5, 0.1632], ["Ga", 0.5044, 0.25, 0.1632], ["Ga", 0.7456, 0.0, 0.1632], ["Ga", 0.5044, 0.75, 0.1632], ["Ga", 0.7456, 0.5, 0.1632], ["P", 0.125, 0.125, 0.1224], ["As", 0.375, 0.375, 0.1224], ["P", 0.125, 0.625, 0.1224], ["As", 0.375, 0.875, 0.1224], ["P", 0.625, 0.125, 0.1224], ["As", 0.875, 0.375, 0.1224], ["P", 0.625, 0.625, 0.1224], ["As", 0.875, 0.875, 0.1224], ["Ga", 0.9963, 0.0074, 0.0807], ["Ga", 0.239, 0.2544, 0.0796], ["Ga", 0.999, 0.4998, 0.0777], ["Ga", 0.2427, 0.7537, 0.0816], ["Ga", 0.5026, 0.0033, 0.0817], ["Ga", 0.7389, 0.2538, 0.0813], ["Ga", 0.4969, 0.5115, 0.0825], ["Ga", 0.7533, 0.74, 0.0796], ["P", 0.12, 0.3776, 0.0364], ["As", 0.3744, 0.1284, 0.038], ["P", 0.119, 0.8796, 0.0425], ["As", 0.3678, 0.6273, 0.039], ["P", 0.6113, 0.383, 0.0415], ["As", 0.8712, 0.1457, 0.0372], ["P", 0.6313, 0.8781, 0.0425], ["As", 0.8676, 0.6133, 0.0305], ["Ga", 0.0071, 0.2559, 0.9879], ["Ga", 0.2159, 0.031, 0.0016], ["Ga", 0.0389, 0.7288, 0.9987], ["Ga", 0.2415, 0.501, 0.9917], ["Ga", 0.4492, 0.3074, 0.0049], ["Ga", 0.7564, 0.9977, 0.0027], ["Ga", 0.5051, 0.7586, 0.0045], ["Ga", 0.7245, 0.4608, 0.9881], ["N", 0.7385, 0.2543, 0.8046], ["Al", 0.7287, 0.6711, 0.7846], ["N", 0.867, 0.2479, 0.7114], ["Al", 0.3912, 0.0714, 0.7996], ["Al", 0.6086, 0.15, 0.4735], ["N", 0.0888, 0.1127, 0.9724], ["N", 0.6004, 0.2095, 0.573], ["Al", 0.463, 0.9217, 0.8523], ["Al", 0.9927, 0.9107, 0.565], ["Al", 0.9496, 0.3493, 0.5556], ["Al", 0.8531, 0.0153, 0.4498], ["Al", 0.5466, 0.0586, 0.5627], ["Al", 0.3516, 0.8342, 0.9373], ["Al", 0.2854, 0.5395, 0.5513], ["N", 0.6121, 0.552, 0.8005], ["Al", 0.3155, 0.8998, 0.7587], ["Al", 0.3893, 0.8541, 0.6749], ["N", 0.4119, 0.9841, 0.5819], ["Al", 0.1602, 0.9675, 0.641], ["Al", 0.3141, 0.0868, 0.7151], ["Al", 0.2718, 0.4739, 0.4406], ["Al", 0.011, 0.9447, 0.8568], ["Al", 0.8799, 0.2857, 0.4817], ["Al", 0.268, 0.9905, 0.5516], ["Al", 0.8696, 0.0072, 0.7869], ["Al", 0.0577, 0.9731, 0.7093], ["N", 0.7718, 0.7506, 0.5337], ["N", 0.2204, 0.4911, 0.6002], ["N", 0.3432, 0.9087, 0.8111], ["N", 0.7181, 0.9896, 0.8084], ["N", 0.8166, 0.7686, 0.6745], ["Al", 0.5166, 0.6474, 0.8391], ["N", 0.2614, 0.8883, 0.5066], ["N", 0.6576, 0.0869, 0.7241], ["N", 0.5795, 0.8019, 0.8571], ["N", 0.512, 0.5827, 0.8905], ["Al", 0.5864, 0.7189, 0.9108], ["Al", 0.5022, 0.6701, 0.4625], ["N", 0.3496, 0.383, 0.9707], ["N", 0.1403, 0.9723, 0.5865], ["Al", 0.0741, 0.1258, 0.5661], ["N", 0.7794, 0.178, 0.8792], ["N", 0.2182, 0.4573, 0.8978], ["N", 0.4394, 0.0244, 0.7496], ["Al", 0.1309, 0.1406, 0.7861], ["Al", 0.3593, 0.518, 0.8776], ["N", 0.0707, 0.2766, 0.5873], ["Al", 0.7645, 0.3157, 0.752], ["Al", 0.8343, 0.603, 0.6912], ["N", 0.6873, 0.3769, 0.9439], ["Al", 0.9518, 0.556, 0.7557], ["Al", 0.6223, 0.0217, 0.673], ["N", 0.4128, 0.8044, 0.4366], ["Al", 0.0205, 0.3928, 0.8013], ["Al", 0.7543, 0.4855, 0.6076], ["N", 0.0762, 0.5612, 0.7966], ["N", 0.3568, 0.2493, 0.7155], ["Al", 0.8111, 0.5868, 0.5381], ["Al", 0.8926, 0.2111, 0.8377], ["Al", 0.3172, 0.3371, 0.92], ["N", 0.1339, 0.3412, 0.675], ["Al", 0.6622, 0.8698, 0.5012], ["Al", 0.7906, 0.5367, 0.4499], ["Al", 0.9558, 0.7759, 0.6457], ["Al", 0.1133, 0.2231, 0.6392], ["Al", 0.0946, 0.182, 0.9177], ["Al", 0.8864, 0.7712, 0.4948], ["N", 0.1606, 0.6849, 0.4527], ["N", 0.7793, 0.0747, 0.6559], ["Al", 0.2503, 0.0187, 0.9054], ["Al", 0.8187, 0.0851, 0.7103], ["N", 0.6671, 0.5079, 0.5552], ["N", 0.7867, 0.8618, 0.4589], ["N", 0.3617, 0.7771, 0.7259], ["Al", 0.8108, 0.0437, 0.9061], ["Al", 0.5674, 0.282, 0.6229], ["N", 0.1032, 0.2983, 0.7624], ["Al", 0.4109, 0.3616, 0.4891], ["N", 0.8235, 0.6977, 0.8303], ["N", 0.971, 0.5012, 0.7039], ["N", 0.8617, 0.3913, 0.4364], ["N", 0.4964, 0.0934, 0.8432], ["Al", 0.8058, 0.8159, 0.7261], ["Al", 0.1834, 0.279, 0.5022], ["Al", 0.0564, 0.4256, 0.8896], ["N", 0.4121, 0.6314, 0.5714], ["N", 0.608, 0.7684, 0.597], ["N", 0.5367, 0.998, 0.4714], ["N", 0.3359, 0.7525, 0.6357], ["Al", 0.8106, 0.3271, 0.9082], ["Al", 0.8387, 0.8248, 0.928], ["N", 0.004, 0.3256, 0.8493], ["N", 0.0281, 0.3523, 0.5041], ["N", 0.4438, 0.3571, 0.8806], ["N", 0.7469, 0.4467, 0.8719], ["N", 0.0407, 0.079, 0.6579], ["N", 0.4567, 0.4181, 0.6458], ["N", 0.655, 0.8123, 0.7554], ["N", 0.2496, 0.5723, 0.6793], ["N", 0.531, 0.7603, 0.5074], ["Al", 0.07, 0.9534, 0.9471], ["Al", 0.2782, 0.318, 0.7606], ["N", 0.9887, 0.0769, 0.8151], ["Al", 0.5815, 0.4779, 0.6801], ["Al", 0.8133, 0.6013, 0.8806], ["Al", 0.3533, 0.5634, 0.627], ["N", 0.8545, 0.9116, 0.8779], ["Al", 0.0445, 0.5199, 0.4958], ["N", 0.2729, 0.3122, 0.4553], ["Al", 0.1566, 0.7499, 0.5047], ["Al", 0.417, 0.8754, 0.4868], ["N", 0.3, 0.3736, 0.5325], ["N", 0.3411, 0.4812, 0.7636], ["N", 0.3372, 0.886, 0.8868], ["Al", 0.5249, 0.4858, 0.7578], ["Al", 0.7401, 0.4263, 0.8185], ["Al", 0.6662, 0.7413, 0.6486], ["N", 0.0914, 0.847, 0.6732], ["N", 0.9844, 0.5832, 0.8857], ["Al", 0.1005, 0.5051, 0.6684], ["N", 0.0209, 0.8517, 0.5151], ["N", 0.8081, 0.2814, 0.5316], ["Al", 0.9054, 0.0254, 0.6255], ["Al", 0.536, 0.7573, 0.7229], ["N", 0.91, 0.5048, 0.5755], ["N", 0.2671, 0.1849, 0.9018], ["N", 0.0104, 0.0396, 0.4563], ["N", 0.7676, 0.1591, 0.4555], ["N", 0.1769, 0.1182, 0.5227], ["N", 0.9183, 0.0733, 0.5712], ["Al", 0.1133, 0.9856, 0.4931], ["N", 0.2414, 0.937, 0.9558], ["N", 0.7461, 0.6939, 0.9195], ["N", 0.1449, 0.6228, 0.9699], ["N", 0.0789, 0.0263, 0.8979], ["Al", 0.7424, 0.8477, 0.5757], ["Al", 0.1868, 0.7155, 0.6581], ["Al", 0.064, 0.6619, 0.9252], ["Al", 0.2592, 0.8031, 0.8442], ["N", 0.05, 0.641, 0.6344], ["N", 0.9008, 0.9608, 0.7354], ["N", 0.7241, 0.3393, 0.6293], ["N", 0.094, 0.8054, 0.8436], ["Al", 0.6633, 0.1347, 0.8351], ["N", 0.8922, 0.597, 0.488], ["Al", 0.7966, 0.2433, 0.6615], ["Al", 0.6466, 0.339, 0.5373], ["Al", 0.7708, 0.1342, 0.5561], ["N", 0.4239, 0.5152, 0.4587], ["N", 0.8384, 0.6646, 0.7444], ["Al", 0.5908, 0.4358, 0.8985], ["Al", 0.5304, 0.2113, 0.7131], ["N", 0.2835, 0.2237, 0.6229], ["N", 0.7864, 0.9698, 0.9519], ["N", 0.7041, 0.5705, 0.6546], ["N", 0.1277, 0.5533, 0.4475], ["Al", 0.2446, 0.563, 0.7994], ["Al", 0.017, 0.3347, 0.7153], ["Al", 0.5702, 0.6531, 0.5536], ["Al", 0.3145, 0.3297, 0.6676], ["N", 0.6476, 0.6159, 0.4365], ["Al", 0.3748, 0.2207, 0.8573], ["N", 0.8648, 0.4323, 0.7794], ["N", 0.3367, 0.6424, 0.8359], ["N", 0.9798, 0.3085, 0.9305], ["Al", 0.6098, 0.9763, 0.762], ["Al", 0.0696, 0.5683, 0.5864], ["N", 0.1356, 0.608, 0.5339], ["N", 0.2907, 0.2029, 0.8055], ["N", 0.5165, 0.5928, 0.7149], ["N", 0.6099, 0.3615, 0.7271], ["Al", 0.4357, 0.7912, 0.5948], ["Al", 0.3482, 0.6035, 0.72], ["Al", 0.2366, 0.3336, 0.5836], ["N", 0.5582, 0.2928, 0.4926], ["N", 0.5245, 0.1508, 0.6565], ["Al", 0.3855, 0.0939, 0.63], ["N", 0.5611, 0.8573, 0.676], ["N", 0.4929, 0.7777, 0.9521], ["N", 0.3089, 0.9996, 0.667], ["N", 0.6843, 0.986, 0.5443], ["N", 0.8905, 0.8634, 0.6045], ["Al", 0.0003, 0.6712, 0.8361], ["N", 0.9954, 0.803, 0.9475], ["N", 0.1815, 0.0216, 0.7445], ["Al", 0.7402, 0.8461, 0.8442]]}, "definitions": "The barrier for holes is the channel's valence edge less the insulator's, and that for electrons is the insulator's conduction edge less the channel's. By our own rule, the glass's valence edge passes over one filled level for every 20 anions, which in oxides usually puts it 0.2 to 0.7 eV under the highest, and with nitrogen can put it further. Its conduction edge passes over up to as many empty levels that are spread over fewer than ten atoms.", "run_times": ["r²SCAN and HSE06 on the channel's crystal in our DFT code (8 atoms): 49 s on 16 vCPUs (AMD EPYC).", "melt, quench and vibrations of the glass with PET-MAD, 6 runs (142 atoms): 3,089 to 3,964 s each on 4 vCPUs (AMD EPYC).", "r²SCAN relaxation of the glass in our DFT code, 6 runs (142 atoms): 77 to 174 s each on 16 vCPUs (AMD EPYC, Intel Xeon).", "levels of the glass in our DFT code, once with HSE06 and twice with dielectric-dependent PBE0, 6 runs (142 atoms): 147 to 551 s each on 16 vCPUs (AMD EPYC, Intel Xeon).", "melt and quench of the insulator on the channel with PET-MAD, 10 runs (274 atoms): 700 to 1,284 s each on 16 vCPUs (AMD EPYC, Intel Xeon).", "r²SCAN relaxation of the stack in our DFT code, 10 runs (274 atoms): 188 to 434 s each on 16 vCPUs (AMD EPYC, Intel Xeon)."]}